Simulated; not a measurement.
{"formula": "Sr2Ca2IrO6", "space_group": "C2", "property": "magnetic ordering temperature, exchange couplings and magnons", "method": {"name": "r²SCAN fit to collinear orders' energies, with a classical Monte Carlo", "program": "The DFT code and UppASD 6.0.2", "known_error": "On insulators in our tests, it came within a quarter of the measured ordering temperature for 8 of 17, and was mostly too high."}, "notes": ["These values belong to the calculated collinear order, which may well not be the real one, and another order would have others.", "The couplings are from the energies of collinear orders, with the relaxed crystal held. 21 runs were made, in cells of up to 44 atoms. The k-meshes have 64 to 128 points.", "The Curie–Weiss temperature is much rougher than an ordering temperature, and can have the wrong sign where couplings compete.", "With the same couplings, quantum spins S would have mean-field and Curie–Weiss temperatures (S + 1)/S times as large as these classical ones.", "The values leave out spin–orbit coupling.", "The remaining notes are on the crystal's structure and ground state.", "The ground state's two gaps alone don't show whether spin–orbit coupling has inverted the bands.", "The magnetic orders were compared without spin–orbit coupling, which is strong on Ir, and can change which is lowest.", "r²SCAN can choose the wrong magnetic order, or give one to a crystal that really has none."], "caution": "Some of these results are doubtful; see the notes after them.", "structure": {"cell": {"a": 9.468, "b": 9.608, "c": 6.675, "beta": 92.47}, "sites": [["Sr", "2a", 0, 0, 0], ["Sr", "2b", 0, 0.2333, 0.5], ["Sr", "4c", 0.1792, 0.5499, 0.6376], ["Ca", "2a", 0, 0.3652, 0], ["Ca", "2b", 0, 0.8668, 0.5], ["Ca", "4c", 0.1743, 0.6865, 0.1424], ["Ir", "4c", 0.2478, 0.8658, 0.7533], ["O", "4c", 0.0617, 0.7595, 0.8054], ["O", "4c", 0.0691, 0.4752, 0.2945], ["O", "4c", 0.1359, 0.0383, 0.6739], ["O", "4c", 0.1363, 0.1957, 0.1673], ["O", "4c", 0.2329, 0.8007, 0.4625], ["O", "4c", 0.238, 0.422, 0.9584]], "relaxed_in": "r²SCAN", "starting_structure": "a calculated one from the Materials Project"}, "values": {"curie_temperature_K": null}, "ground_state": {"method": "r²SCAN", "program": "dft", "energy_above_hull_meV_per_atom": 21, "magnetic_order": "ferromagnetic", "kind_of_order_is_decided_in_this_method": false}, "notes_on_the_results": {"notes": ["The fit is too poor for any of the figures below to be given as a value. Such a misfit comes from couplings of more than two spins, from orbitals that are filled differently in different orders, or from longer couplings than could be fitted.", "They are fitted to E = −Σ J e·e over pairs of unit vectors, so a positive J favours parallel spins. There are 7 couplings, out to 6.7 Å, which take in those of longer bonds. Of the couplings, 3 are too small to tell from none, and taken as none. The fit misses the energies by 0.27 meV per spin, where those energies span 3.3 meV per spin. The spins are Ir 1.0 μB, by the orders' net moments. In this method it is a metal, whose couplings can reach much further than these cells show, so the fit is rougher than an insulator's.", "The chief couplings in meV, each with the first atom's number of such neighbours: Ir–Ir +0.77 (1 at 5.66 Å), +0.44 (1 at 5.68 Å), +0.61 (2 at 5.82 Å), +0.33 (2 at 5.88 Å).", "All of one atom's couplings add up to: Ir +3.10 meV.", "In the model this order is stable against every small turn, so no spiral, canting or other order lies lower.", "In a classical Monte Carlo (UppASD) it orders at 8.5 K, against 12 K in mean field. Moments this small change their size as they turn, which the model leaves out, so the temperatures may be wrong by a factor of two or more. The Curie–Weiss temperature is +12 K.", "Magnons, by UppASD's linear spin-wave theory without anisotropy: their band is 12 meV wide, and the stiffness D of ħω = Dq² is 28 meV Å², the geometric mean of three principal values that run from 11 to 48. That is an exchange stiffness A of 0.08 pJ/m. The higher magnons would be broadened by the electrons' spin flips.", "The remaining notes are on the crystal's structure and ground state.", "The magnetic order is undecided, since the lowest states are too close to rank with confidence.", "The gap depends on the order: in r²SCAN and on the same k-points, another state, with opposed spins and no net moment, has a gap of 0.27 eV.", "Without a U, the gap in r²SCAN of a compound with moments on an open d shell can be several times too narrow."]}, "run_times": {"this_property": ["r²SCAN single point, 21 runs (spin-polarised): from 54 s (44 atoms, 4×4×4 k-mesh) to 2.6 min (44 atoms, 64 k-points) on 16 vCPUs (AMD EPYC), summing to 31 min.", "UppASD, classical Heisenberg Monte Carlo temperature scan with the model's ground state and spin waves (2 spins and 6 couplings per cell, supercells of some thousands of spins): 18 s on 16 vCPUs (AMD EPYC).", "Together these used 8.3 vCPU-hours."]}}